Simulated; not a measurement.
{"formula": "RbAl2Br8", "space_group": "C2/m", "property": "orbital make-up of the electronic states", "method": {"name": "r²SCAN+rVV10, with Löwdin's projections of the states", "program": "our DFT code", "known_error": "In our tests on 61 crystals, our DFT code and VASP agreed within 0.05 eV on a centre and 1 point on a share nine times in ten, but another choice of orbitals often changes a share by 10 to 60% of itself, and typically moves a centre by 0.1 eV, or by 0.3 for an early metal's d and 0.7 for a metal's p."}, "notes": ["Our DFT code projects the states on free atoms' orbitals, made orthogonal by Löwdin's method, and our own script averages over energy, so counts and shares are approximate.", "A shell's centre is the mean energy of the middle 80% of its filled states, over all its element's atoms, and its marks are the means around their 10% and 90% points. Its count includes its share of the bonds, so a formally empty shell has one too.", "Energies are from the Fermi level, and states are counted down to −17 eV. A shell may have gaps between its marks, so its centre is a mean and needn't be a level. Weight in a distant band can pull a mark far out, and the centre too.", "Densities of states are of both spins, and are converged to about 5%, except beside narrow peaks and in dips. Those at the Fermi level are averaged over about 0.1 eV, so beside a steep edge they take in its tail.", "The empty d shell of Rb isn't projected on, though those of Ca, Sr and Ba are. So the other atoms' figures take in part of that weight, and can read up to about a fifth higher than they would beside one of those three.", "The rest of the states lies in shells that aren't named, such as most elements' outer s, or in no orbital, as between the atoms. Most metals' empty p shells aren't projected on, so their neighbours' counts and shares take in part of that weight.", "These states are calculated without spin–orbit coupling, which would split Br 4p and Rb 4p."], "caution": "The crystal's structure or ground state is in some doubt; see the notes after the results.", "structure": {"cell": {"a": 13.736, "b": 6.607, "c": 8.835, "beta": 111.85}, "sites": [["Rb", "2a", 0, 0, 0], ["Al", "4i", 0.204, 0, 0.6718], ["Br", "4i", 0.1828, 0, 0.4029], ["Br", "4i", 0.377, 0, 0.8417], ["Br", "8j", 0.1096, 0.2566, 0.7373]], "relaxed_in": "r²SCAN+rVV10", "starting_structure": "a calculated one from the Alexandria database"}, "values": {"filled_shells": {"Rb 4p": {"electrons_per_atom": 6.0, "centre_eV": -9.5, "lower_mark_eV": -9.5, "upper_mark_eV": -9.5}, "Al 3p": {"electrons_per_atom": 1.6, "centre_eV": null, "lower_mark_eV": null, "upper_mark_eV": -2.0}, "Br 4p": {"electrons_per_atom": 5.4, "centre_eV": -1.61, "lower_mark_eV": -3.6, "upper_mark_eV": -0.5}}, "states_at_the_fermi_level_per_eV_per_atom": 0.29, "mean_states_per_eV_per_atom_in_ranges_from_the_fermi_level": {"−1.5 to 0 eV": 1.32, "−0.3 to 0 eV": 0.39, "0 to 0.3 eV": 0.3, "0 to 1.5 eV": 0.061}, "shares_at_the_fermi_level_percent": {"Br 4p": 98, "the rest": 1}, "states_at_the_fermi_level_per_eV_per_atom_of_its_element": {"Al 3p": 0.007, "Br 4p": 0.39}}, "ground_state": {"method": "r²SCAN+rVV10", "program": "our DFT code", "energy_above_hull_meV_per_atom": 82, "magnetic_order": "none", "kind_of_order_is_decided_in_this_method": false}, "notes_on_the_results": {"notes": ["Part of Al 3p lies far down, among the s bands, which pull its lower mark down to −14.1 eV, and can pull its centre too, which comes out at −6.67 eV, so neither is given as a value.", "Within 1.5 eV of the Fermi level the density of states, per eV and atom and averaged over about 0.1 eV, is highest (1.92) at −0.50 eV. It stays above half of that from −1.98 to −0.28 eV, which reaches beyond those 1.5 eV. Within 1.5 eV of the Fermi level it is lowest (0.000) at the upper end of that range.", "The remaining notes are on the crystal's structure and ground state.", "The crystal's relaxation moved far from the starting structure.", "The crystal's strongest bonds, judged by their lengths, formed chains before its relaxation, and now form a three-dimensional network.", "The magnetic order is undecided, since the lowest states are too close to rank with confidence.", "The ground state's Fermi level lies about 0.2 eV below a gap of about 4.4 eV, with 1 hole between them for every 11 atoms.", "In our runs, under 1% of the halogen-rich crystals that began from a measured structure were metals without moments. So the real crystal may distort, split its valences or take moments, and have a gap, though HSE06 seldom opened one in such a metal's own structure."]}, "run_times": {"this_property": ["Our DFT code, r²SCAN+rVV10 single point with density of states (11 atoms, 180 k-points, 968-point k-mesh for the density of states): 65 s on 16 vCPUs (Intel Xeon)."]}}